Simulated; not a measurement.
{"formula": "Rb3CuF7", "space_group": "P4/mbm", "property": "plasma frequency and Fermi velocity", "method": {"name": "r²SCAN", "program": "The DFT code and BoltzTraP2 26.3.1", "known_error": "In our tests on 28 metals, its plasma frequencies missed the measured ones by 13% in the median and were mostly too high, most of all in the magnets Fe and FeSn, at 1.7 and 2.6 times the measured."}, "notes": ["BoltzTraP2 interpolated the bands from 260 irreducible k-points. The sums over the Fermi surface are at 300 K, without spin–orbit coupling, averaged over magnetic domains. The plasma frequency is Drude's, unscreened. All electrons are taken to have one mean free path λ, which isn't calculated. Correlations that make electrons heavier are left out.", "These are the figures of the magnetic order that is given, and can change much with that order.", "The remaining notes are on the crystal's structure and ground state.", "Without a U, r²SCAN can turn an insulating oxide or halide with moments into a metal.", "r²SCAN can give a metal moments that are too large, or that the real one lacks, and can choose the wrong order."], "caution": "Some of these results are doubtful; see the notes after them.", "structure": {"cell": {"a": 7.869, "c": 5.973}, "sites": [["Rb", "2a", 0, 0, 0], ["Rb", "4h", 0.1835, 0.6835, 0.5], ["Cu", "2d", 0, 0.5, 0], ["F", "2b", 0, 0, 0.5], ["F", "4g", 0.1589, 0.6589, 0], ["F", "8k", 0.3829, 0.8829, 0.2223]], "relaxed_in": "r²SCAN", "starting_structure": "a calculated one from the Alexandria database"}, "values": {"plasma_frequency_eV": 0.44, "rms_fermi_velocity_1e5_m_per_s": 0.44, "resistivity_times_mean_free_path_1e-16_ohm_m2": 152, "lowest_plasma_frequency_eV": 0.13, "highest_plasma_frequency_eV": 0.53, "resistivity_times_mean_free_path_along_best_axis_1e-16_ohm_m2": 112, "resistivity_times_mean_free_path_along_worst_axis_1e-16_ohm_m2": 526, "spin_polarisation_of_current_percent": -92}, "ground_state": {"method": "r²SCAN", "program": "dft", "energy_above_hull_meV_per_atom": 7, "magnetic_order": "ferrimagnetic", "kind_of_order_is_decided_in_this_method": false}, "notes_on_the_results": {"notes": ["The plasma frequency is 0.53 eV in the ab plane and 0.13 along c, with a root mean square of 0.44.", "The resistivity times λ is 112 × 10⁻¹⁶ Ω m² in the ab plane and 526 along c, with a harmonic mean of 152.", "The mean plasma frequency is 0.09 eV for the majority spin and 0.43 eV for the minority spin, which add in squares. In these sums the two spins have 0.21 and 0.45 states per eV and atom, with root-mean-square velocities of 0.15 and 0.52 × 10⁵ m/s. With one relaxation time, the current's spin polarisation is 92%, in favour of the minority spin.", "A plasma frequency under 0.2 eV may be mostly the k-mesh's noise.", "The remaining notes are on the crystal's structure and ground state.", "The magnetic order is undecided, since the lowest states are too close to rank with confidence.", "The ground state's Fermi level lies less than 0.1 eV below a gap of about 0.8 eV, with 2 holes between them for every 22 atoms."]}, "run_times": {"this_property": ["r²SCAN single point with band energies, 5 runs (22 atoms, 250 k-points, spin-polarised): from 35 s (bands at 45 k-points) to 67 s (bands at 320 k-points) on 16 vCPUs (AMD EPYC), summing to 4.2 min.", "BoltzTraP2, band interpolation and Boltzmann transport, 3 runs (22 atoms, 15 bands): from 3 s (112 irreducible k-points) to 5 s (260 irreducible k-points) on 4 vCPUs (AMD EPYC), summing to 12 s.", "Together these used 68 vCPU-minutes."]}}